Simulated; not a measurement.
{"formula": "La2Pt4Al5", "space_group": "Fmmm", "property": "electric field gradients and quadrupole couplings", "method": {"name": "r²SCAN", "program": "dft", "known_error": "These runs use's own PAW data, which differ from the ground state's."}, "notes": ["The gradients are for atoms at rest. Vzz is the tensor's principal value of largest size. A coupling is the size of eQVzz/h, for the isotope's tabulated quadrupole moment Q (Stone, IAEA, INDC(NDS)-0833, 2021). A site's number counts its element's sites in the structure's order.", "Spin–orbit coupling is left out, which can move the gradients at and beside Pt. In our tests it moved some heavy elements' by next to nothing, and Bi's in Bi₂Se₃ by over half.", "We haven't compared a gradient at Pt with measurement, so the known error doesn't cover it."], "caution": "Some of these results are doubtful; see the notes after them.", "structure": {"cell": {"a": 5.57, "b": 9.763, "c": 15.709}, "sites": [["La", "8i", 0, 0, 0.3632], ["Pt", "16m", 0, 0.1541, 0.1317], ["Al", "4a", 0, 0, 0], ["Al", "8e", 0.25, 0.25, 0], ["Al", "8f", 0.25, 0.25, 0.25]], "relaxed_in": "r²SCAN", "starting_structure": "a calculated one from the Alexandria database"}, "values": {"sites": {"La": {"Vzz_1e21_V_per_m2": 16.4, "asymmetry": 0.41, "isotope": "139La", "quadrupole_coupling_size_MHz": 81.5, "highest_NQR_line_MHz": 17.2}, "Pt": {"Vzz_1e21_V_per_m2": -11.7, "asymmetry": 0.73, "Vzz_axis": "towards a neighbouring Al"}, "Al1": {"Vzz_1e21_V_per_m2": -3.28, "asymmetry": 0.59, "isotope": "27Al", "quadrupole_coupling_size_MHz": 11.6, "highest_NQR_line_MHz": 3.29}, "Al2": {"Vzz_1e21_V_per_m2": -1.72, "asymmetry": 0.65, "isotope": "27Al", "quadrupole_coupling_size_MHz": 6.1, "highest_NQR_line_MHz": 1.71}, "Al3": {"Vzz_1e21_V_per_m2": -2.6, "asymmetry": 1.0, "isotope": "27Al", "quadrupole_coupling_size_MHz": 9.23, "highest_NQR_line_MHz": 2.44}}}, "ground_state": {"method": "r²SCAN", "program": "dft", "energy_above_hull_meV_per_atom": 84, "magnetic_order": "none"}, "notes_on_the_results": {"notes": ["By Löwdin's projections in the DFT code, Pt's d orbitals hold 9.04 electrons, and dxy + dx²−y² − (dxz + dyz)/2 − dz² is +0.07, with z along the axis of Vzz. These counts move charge from anions to cations, so they compare only between sites with like neighbours, and to about 0.03 electron. A positive imbalance makes Vzz more positive, but uneven p orbitals, which aren't counted, often outweigh it.", "The gradient at Pt is what is left of large parts that cancel.", "At La, Al1, Al2 and Al3, a coarser mesh of k-points may change the gradient by up to a quarter, or by 0.04 × 10²¹ V/m² where it is small.", "Where the asymmetry is near 1, Vzz's sign and axis say little."]}, "run_times": {"this_property": ["r²SCAN single point with electric field gradients (11 atoms, 960 k-points): 42 s on 4 vCPUs (Intel Xeon).", "r²SCAN single point with electric field gradients on a coarser k-mesh as a check (11 atoms, 500 k-points): 69 s on 4 vCPUs (Intel Xeon).", "r²SCAN single point (11 atoms, 480 k-points): 15 s on 16 vCPUs (Intel Xeon).", "Together these used 11 vCPU-minutes."]}}